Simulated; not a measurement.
{"formula": "SrLa2Pd", "space_group": "Cmcm", "property": "magnetic ground state among collinear orders", "method": {"name": "r²SCAN", "program": "dft", "known_error": "On metals with no moment on V to Ni or in an f shell in our tests, it told rightly whether a magnet has a net moment or is an antiferromagnet in 4 of 7, gave moments to 7 of 18 that have no magnetic order, and made weak magnets' moments several times too large. Its competing phases and elements may have used any of our builds. Put on one zero, their energies agreed within 0.13 meV per atom in nine of ten, but about one magnetic run in fifty ended in another state."}, "notes": ["The moments are spins alone, and a site's is that within a sphere whose radius is about 0.4 of its atom's shortest bond.", "r²SCAN can give a metal moments that are too large, or that the real one lacks, and can choose the wrong order."], "caution": "Some of these results are doubtful; see the notes after them.", "values": {"magnetic_order": "ferromagnetic", "kind_of_order_is_decided_in_this_method": false, "net_moment_μB_per_formula_unit": 0.78, "magnetisation_T": 0.064, "site_moments_μB": {"Sr": 0.06, "La": 0.1}, "spin_polarisation_at_fermi_level_percent": -28, "list_of_orders": [{"order": "parallel spins", "energy_meV_per_magnetic_atom": 0}, {"order": "parallel spins with another filling of the orbitals", "energy_meV_per_magnetic_atom": 5.5}, {"order": "no moments", "energy_meV_per_magnetic_atom": 40}]}, "structure": {"cell": {"a": 4.104, "b": 13.144, "c": 10.413}, "sites": [["Sr", "4c", 0, 0.0771, 0.25], ["La", "8f", 0, 0.3522, 0.068], ["Pd", "4c", 0, 0.7758, 0.25]], "relaxed_in": "r²SCAN", "starting_structure": "a calculated one from the Alexandria database"}, "ground_state": {"method": "r²SCAN", "program": "dft", "energy_above_hull_meV_per_atom": 89}, "notes_on_the_results": {"notes": ["A rougher run with slight opposed spins ended close enough in energy to parallel spins that those may not be the lowest, so the kind of order isn't decided.", "By their coarse meshes of k-points, the list's energies can be several meV off.", "The polarisation is averaged over about 0.1 eV, and is negative since it favours the minority spin.", "This is the lowest state found from eight collinear starts. The list's distances and energies, per La, are from rougher runs with fewer k-points, on the structure relaxed from parallel spins. With the two compared states relaxed and with the full k-points, the best other state lies 30 meV per La higher. Most of the moment lies outside the spheres of the atoms that count as magnetic, so these energies aren't couplings between those atoms' spins. The list leaves out further states, from +8.5 up. One rougher run, whose opposed spins are slight within the atomic spheres, ended 11.2 meV per La above parallel spins, and isn't counted among the other states. So parallel spins may lead by less or not at all."]}}